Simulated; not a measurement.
{"formula": "Ba3Sr6Zn", "space_group": "P-3m1", "property": "Bader charges", "method": {"name": "r²SCAN, with Bader's analysis of the density", "program": "our DFT code", "known_error": "In our tests on over 100 crystals, our DFT code's and VASP's mean charges of an element differed by 0.01 e in the median, and by about 0.3 e at most, in perchlorates, where our DFT code's match a calculation with all the electrons."}, "notes": ["Sites are numbered by element in the order of the structure's list, and are given only where an element's atoms differ by 0.05 e or more.", "A Bader charge is not an oxidation state: in a salt it's usually smaller, and in an alloy it also counts how the atoms share the space.", "Our own script averages the atoms' charges, and gives any maximum of the density on a bond between two like atoms of a non-metal or metalloid to those atoms.", "The remaining notes are on the crystal's structure and ground state.", "r²SCAN can give a metal moments that are too large, or that the real one lacks, and can choose the wrong order."], "caution": "Some of these results are doubtful; see the notes after them.", "values": {"mean_charges_e": null}, "structure": {"cell": {"a": 4.444, "c": 33.001}, "sites": [["Ba", "1a", 0, 0, 0], ["Ba", "2c", 0, 0, 0.3266], ["Sr", "2d", "1/3", "2/3", 0.1107], ["Sr", "2d", "1/3", "2/3", 0.441], ["Sr", "2d", "1/3", "2/3", 0.783], ["Zn", "1b", 0, 0, 0.5]], "relaxed_in": "r²SCAN", "starting_structure": "a calculated one from the Alexandria database"}, "ground_state": {"method": "r²SCAN", "program": "our DFT code", "energy_above_hull_meV_per_atom": 30, "magnetic_order": "antiferromagnetic", "kind_of_order_is_decided_in_this_method": false}, "notes_on_the_results": {"notes": ["A run for this analysis departs from the ground state's: a moment differs by 0.63 μB. So one of the two isn't converged, or they are in different states. For that reason its figures, which follow, don't count as the crystal's values.", "Bader charges, in e, as each element's mean: Ba +0.19, Sr +0.22 and Zn −1.89.", "Where an element's atoms differ, their charges by site are: Ba1 +0.23, Ba2 +0.18, Sr1 −0.29, Sr2 +0.90 and Sr3 +0.04.", "The atoms' regions have mean volumes, in Å³, of: Ba 60.3, Sr 54.4 and Zn 57.1.", "The remaining notes are on the crystal's structure and ground state.", "The magnetic order is undecided, since the lowest states are too close to rank with confidence."]}, "run_times": {"this_property": ["Our DFT code, r²SCAN single point with Bader charges (20 atoms, 121 k-points, spin-polarised): 19 min on 16 vCPUs (AMD EPYC)."]}}